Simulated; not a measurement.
{"formula": "C8H8Ag2N4O5S", "space_group": "P-1", "property": "Bader charges", "method": {"name": "r²SCAN+rVV10, with Bader's analysis of the density", "program": "our DFT code", "known_error": "In our tests on over 100 crystals, our DFT code's and VASP's mean charges of an element differed by 0.01 e in the median, and by about 0.3 e at most, in perchlorates, where our DFT code's match a calculation with all the electrons."}, "notes": ["Sites are numbered by element in the order of the structure's list, and are given only where an element's atoms differ by 0.05 e or more.", "A Bader charge is not an oxidation state: in a salt it's usually smaller, and in an alloy it also counts how the atoms share the space.", "Our own script averages the atoms' charges, and gives any maximum of the density on a bond between two like atoms of a non-metal or metalloid to those atoms.", "The remaining notes are on the crystal's structure and ground state.", "r²SCAN+rVV10 puts Cu's and Ag's filled d levels too high, so such a compound's gap is typically 0.6 to 1.1 eV too narrow, and can close."], "values": {"mean_charges_e": {"Ag": 0.7, "C": 0.27, "O": -1.38, "N": -0.72, "H": 0.28, "S": 4.04}, "charges_of_unlike_sites_e": {"C1": 0.52, "C2": -0.02, "C3": -0.01, "C4": 0.56, "C5": 0.0, "C6": 0.53, "C7": -0.01, "C8": 0.57, "O1": -1.43, "O2": -1.41, "O3": -1.39, "O4": -1.27, "O5": -1.42, "H1": 0.16, "H2": 0.16, "H3": 0.62, "H4": 0.62, "H5": 0.17, "H6": 0.18, "H7": 0.15, "H8": 0.15}, "mean_basin_volumes_Å3": {"Ag": 20.2, "C": 9.6, "O": 15.8, "N": 11.7, "H": 3.9, "S": 3.5}}, "structure": {"cell": {"a": 7.318, "b": 8.234, "c": 10.942, "alpha": 66.75, "beta": 89.49, "gamma": 68.16}, "sites": [["Ag", "2i", 0.1012, 0.1731, 0.4314], ["Ag", "2i", 0.2341, 0.3599, 0.6295], ["C", "2i", 0.0595, 0.7182, 0.8614], ["C", "2i", 0.1677, 0.6075, 0.9909], ["C", "2i", 0.2953, 0.4178, 0.0229], ["C", "2i", 0.3082, 0.3572, 0.9185], ["C", "2i", 0.412, 0.286, 0.1574], ["C", "2i", 0.4267, 0.7817, 0.6298], ["C", "2i", 0.456, 0.3528, 0.2464], ["C", "2i", 0.4843, 0.0848, 0.2035], ["O", "2i", 0.0743, 0.8309, 0.1901], ["O", "2i", 0.1091, 0.8652, 0.3981], ["O", "2i", 0.1424, 0.5567, 0.4022], ["O", "2i", 0.2677, 0.98, 0.9946], ["O", "2i", 0.3986, 0.6807, 0.3276], ["N", "2i", 0.0693, 0.648, 0.7695], ["N", "2i", 0.1969, 0.4676, 0.7976], ["N", "2i", 0.3505, 0.9705, 0.5964], ["N", "2i", 0.3979, 0.0373, 0.6791], ["H", "2i", 0.0402, 0.1316, 0.1712], ["H", "2i", 0.1454, 0.6695, 0.0637], ["H", "2i", 0.1618, 0.0524, 0.9165], ["H", "2i", 0.2041, 0.9214, 0.069], ["H", "2i", 0.3879, 0.739, 0.5551], ["H", "2i", 0.4131, 0.2155, 0.9327], ["H", "2i", 0.4075, 0.5043, 0.2236], ["H", "2i", 0.4461, 0.0193, 0.1447], ["S", "2i", 0.1844, 0.7326, 0.331]], "relaxed_in": "r²SCAN+rVV10", "starting_structure": "a measured one from the Crystallography Open Database"}, "ground_state": {"method": "r²SCAN+rVV10", "program": "our DFT code", "energy_above_hull_meV_per_atom": 308, "magnetic_order": "none"}, "run_times": {"this_property": ["Our DFT code, r²SCAN+rVV10 single point with Bader charges (56 atoms, 80 k-points): 36 s on 16 vCPUs (AMD EPYC)."]}}